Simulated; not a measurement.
{"formula": "K2Cu2Br7", "space_group": "C2/m", "property": "relaxed structure and formation energy", "method": {"name": "r²SCAN+rVV10", "program": "dft"}, "notes": ["The hull is built from a list of measured and predicted phases of these elements, in the same method. Most of those were relaxed by a learned potential and then loosely by DFT, which in a few left the potential's cell as it was.", "In our tests the cohesive energies of 22 transition metals missed by 0.4 eV per atom on average, and a compound carries its elements' errors in proportion.", "The states at the Fermi level are averaged over about 0.1 eV.", "A label such as Br1 counts that element's sites, in the structure's order.", "The formation energy is relative to bcc K, fcc Cu and solid Br₂.", "Our list of phases has no other structure of this formula, so none was compared."], "caution": "Some of these results are doubtful; see the notes after them.", "values": {"formation_energy_eV_per_atom": -0.886, "energy_above_hull_meV_per_atom": 74, "cohesive_energy_eV_per_atom": 2.75, "band_gap_eV": 0.0, "states_at_fermi_level_per_eV_per_atom": 0.41, "unenhanced_sommerfeld_coefficient_mJ_per_K2_per_mol_of_atoms": 0.96, "density_g_per_cm3": 4.18, "volume_Å3_per_atom": 27.64, "magnetic_order": "none", "dimensions_of_bonding": 3, "is_polar": false, "nearest_neighbours_Å": {"Cu–Br": 2.41, "K–Br": 3.38}, "neighbours": {"K": "10 Br at 3.38 to 3.57 Å", "Cu": "6 Br at 2.41 to 2.67 Å [CuBr₆ octahedron, uneven bonds, angles 86 to 94°]", "Br1": "2 Cu at 2.52 Å (180° apart) and 4 K at 3.57 Å", "Br2": "3 Cu (2 at 2.57 and 1 at 2.67 Å) and 2 K at 3.55 Å", "Br3": "1 Cu at 2.41 Å and 3 K (1 at 3.38, 1 at 3.48 and 1 at 3.55 Å)"}, "shortest_distances_of_other_pairs_Å": {"Cu–Cu": 3.65}, "lowest_mixture_of_other_formulas": [{"formula": "KCuBr3", "space_group": "P2_1/c", "share_of_atoms": 0.682, "formation_energy_eV_per_atom": -1.048, "structure_is_by_analogy": true}, {"formula": "KBr3", "space_group": "Pnma", "share_of_atoms": 0.182, "formation_energy_eV_per_atom": -1.036, "structure_is_by_analogy": true}, {"formula": "CuBr2", "space_group": "C2/m", "share_of_atoms": 0.136, "formation_energy_eV_per_atom": -0.422, "structure_is_from": "the Materials Project"}], "energy_above_that_mixture_meV_per_atom": 74}, "structure": {"cell": {"a": 8.08, "b": 15.135, "c": 5.236, "beta": 108.27}, "sites": [["K", "4g", 0, 0.1607, 0], ["Cu", "4i", 0.3278, 0, 0.6756], ["Br", "2c", 0, 0, 0.5], ["Br", "4i", 0.6624, 0, 0.8289], ["Br", "8j", 0.3051, 0.1589, 0.6566]], "relaxed_in": "r²SCAN+rVV10", "before_relaxation": {"source": "a calculated one from the Alexandria database", "space_group": "C2/m", "cell": {"a": 11.738, "b": 12.873, "c": 6.026, "beta": 103.17}, "sites": [["K", "4g", 0, 0.2895, 0], ["Cu", "4i", 0.2091, 0, 0.6849], ["Br", "2c", 0, 0, 0.5], ["Br", "4i", 0.4065, 0, 0.6253], ["Br", "8j", 0.2117, 0.1757, 0.7728]]}}, "notes_on_the_results": {"notes": ["DFT reaches this structure both by itself and after a learned potential has taken the relaxation's first steps. No distortion of lower symmetry was looked for, except any that an order of spins or orbitals brings, so the crystal may be unstable against one.", "The crystal's relaxation moved far from the starting structure.", "Through its 6 Br, Cu shares edges with 2 Cu, and corners with 3 Cu (Cu–Br–Cu 177 to 180°). That count leaves out K.", "No lower state came from starting with parallel or opposed spins.", "By the formula's charges, there are holes on its Cu or its anions, which r²SCAN+rVV10 may spread too far. So the real crystal may have moments or a gap, as most other salts with such holes do in our calculations."], "on_the_method": {"known_error": "On compounds with a large volume per atom in our tests, it missed measured formation enthalpies by 0.06 eV per atom and volumes by 1.7% on average. Its competing phases and elements may have used any of our builds. Put on one zero, their energies agreed within 0.13 meV per atom in nine of ten, but about one magnetic run in fifty ended in another state."}}, "run_times": {"relaxation_and_ground_state": ["The learned potential PET-MAD, first guess at the structure, which DFT may not use (11 atoms): 18 s on 4 vCPUs (AMD EPYC).", "r²SCAN+rVV10 single point, 5 runs (11 atoms): from 15 s (60 k-points, light settings) to 37 s (24 k-points, spin-polarised) on 4 vCPUs (Intel Xeon), summing to 1.8 min.", "r²SCAN+rVV10 single point, 14 runs: from 8 s to 30 s (both of those: 11 atoms, 60 k-points, spin-polarised, light settings) on 16 vCPUs (Intel Xeon), summing to 4.4 min.", "r²SCAN+rVV10 relaxation, 6 runs (11 atoms): from 10 s (48 k-points, 2 steps) to 2.6 min (120 k-points, spin-polarised, 25 steps) on 16 vCPUs (Intel Xeon), summing to 6.3 min.", "r²SCAN+rVV10 single point with band energies (11 atoms, 160 k-points, bands at 213 k-points): 17 s on 16 vCPUs (Intel Xeon).", "Together these used 3.1 vCPU-hours."]}}